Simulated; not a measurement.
{"material": "amorphous SiO₂/largely crystalline HfO₂ with an oxide layer of 75% Ta and 25% Sn", "family": "dipole layers between amorphous silica and largely crystalline hafnia", "design": {"dopant": "Ta", "codopant": "Sn", "share": 25}, "added_cations_1e14_per_cm2": {"Sn": 1.81, "Ta": 5.44}, "method": "Learned potentials made this structure. NEP89 quenched the two films, and PET-MAD relaxed them, and then, with every mass set to 25 u, melted the middle of the stack at 5000 K, held it at 3200 K for 4.5 ps, cooled it to 1400 K in 9 ps and then to 100 K, and relaxed it. r²SCAN at 500 eV (PAW, Γ point, dipole correction) then relaxed it for up to 12 steps, towards 0.12 eV/Å. Atoms tagged 0 stayed where the potentials put them, and those tagged 2 moved as one body. The undoped stacks' and crystalline oxides' values were calculated beforehand in the DFT code, with the same PAW files. A threshold shift is the vacuum step of a blank, which is the same stack with a layer of HfO₂, less this stack's.", "check_against_measurements": "This method missed its check: for six elements, differences between mean shifts were 0.32 V off, where 0.25 was allowed and predicting no change gives 0.44. That supports a large change's direction, and not its size. The other quantities are unchecked. No measured shift was compared for Sn.", "limits": "There is no silicon channel, gate metal or fixed charge, and the layer was put at the interface by hand. The potentials have no explicit long-range electrostatics. PET-MAD's energies favour large dipoles more than r²SCAN's do, so it probably exaggerates differences between layers. The slab's free faces can set its gap. The melt's height is fixed by an assumed volume for each oxide, which the added thickness mostly repeats.", "note": "This is one small glass. Its step scatters from glass to glass by 0.6 to 1.2 V, depending on the layer, so only the mean of many is a prediction. A state's shares are as the DFT code divides it among the atoms, and another division would give other shares.", "zero_of_the_shifts": "The blank only adds HfO₂ to HfO₂, which should shift nothing, yet its vacuum step lies 0.26 ± 0.05 V from that of the stack with no layer, for an unknown cause. So the zero of these shifts is unsure by about that much, and those from the blank were mostly more negative than the measured ones. This layer's mean shift is negative from the blank and positive from the stack with no layer, so the calculation doesn't show which way it moves a threshold.", "threshold_shift_of_all_cells_V": {"mean": -0.155, "standard_error": 0.073, "cells": 118, "mean_from_the_stack_with_no_layer": 0.145}, "r2SCAN": {"vacuum_step_hafnia_less_silica_eV": -0.489, "slab_gap_eV": 2.398, "highest_filled_state_shares": {"O": 0.96, "Si": 0.0, "Hf": 0.04, "Ta": 0.0, "Sn": 0.0}, "lowest_empty_state_shares": {"O": 0.56, "Si": 0.04, "Hf": 0.0, "Ta": 0.04, "Sn": 0.36}, "threshold_shift_V": -1.081, "largest_force_left_eV_per_angstrom": 0.093, "dopants": {"Sn": {"effective_coordination_number": 4.17, "oxygen_bond_angstrom": 1.968, "share_of_its_oxygens_on_Si": 0.22, "share_of_its_oxygens_on_Hf": 0.33}, "Ta": {"effective_coordination_number": 5.22, "oxygen_bond_angstrom": 1.941, "share_of_its_oxygens_on_Si": 0.16, "share_of_its_oxygens_on_Hf": 0.44}}, "Si_O_Si_bridges": 45, "oxygens_on_one_Si": 6, "O_O_bonds": 0}, "structure_from_the_learned_potentials": {"cell_angstrom": [10.5, 10.5, 30.0], "elements": "O Si Si O O Si Si O O Si O O O O O O Si Si O O O O O Si O O O O O Si O O Si Si Si O O O O O Si O Si O O Si O Si O O O O O O Si Si Si O Si O Si O O O O O Si Si Si O O O O O O O Hf O O Hf Hf O Hf O Hf O O Hf O O O Hf O O Hf O Hf O O Hf O O O O Hf O O O Hf Hf O O O Hf O Hf O Hf O O O Hf O Hf O Hf O O O Hf O O Hf O O Hf O Hf O O O Hf O O O O O O O O O O O O O Ta Ta Sn Ta O O O O O O Ta O O Ta Sn Ta", "tags": "011101101001001000001100111100000101100011010011010001100011010011011000122121121211212112122221111211222212211222212111211221121211122122112122111111111111111111111111111", "positions_angstrom": [[3.617, 1.126, 7.607], [0.02, 2.802, 11.181], [8.237, 1.219, 12.189], [8.2, 0.819, 10.596], [2.63, 7.328, 5.78], [6.804, 5.745, 12.097], [2.884, 1.673, 11.64], [6.095, 4.151, 6.017], [2.232, 5.756, 11.938], [1.507, 3.139, 6.403], [9.418, 0.23, 6.234], [1.831, 7.988, 10.229], [2.141, 4.634, 6.164], [0.182, 6.115, 6.226], [6.067, 2.72, 10.313], [10.441, 2.784, 6.07], [6.279, 2.517, 6.207], [1.749, 6.162, 6.556], [7.219, 9.412, 7.085], [8.988, 1.961, 8.157], [2.738, 0.225, 12.283], [10.286, 4.256, 10.49], [2.459, 2.173, 5.506], [8.832, 9.543, 7.186], [5.939, 4.381, 12.267], [4.208, 8.679, 11.327], [10.376, 6.749, 11.318], [3.745, 9.664, 16.832], [9.32, 8.074, 6.79], [2.61, 7.685, 8.876], [4.846, 8.746, 6.547], [6.202, 2.205, 7.806], [6.778, 5.261, 7.007], [1.422, 7.149, 11.562], [9.443, 6.507, 7.162], [0.095, 1.57, 10.126], [6.799, 1.869, 12.587], [1.699, 2.822, 7.998], [9.465, 6.393, 8.793], [7.808, 2.2, 5.755], [3.579, 8.579, 15.646], [5.852, 6.738, 11.232], [3.26, 8.761, 6.323], [4.77, 7.462, 15.735], [5.09, 1.649, 5.49], [9.194, 1.832, 6.532], [2.878, 1.554, 10.055], [3.206, 9.17, 12.585], [9.324, 9.931, 8.685], [8.111, 5.558, 11.118], [3.969, 6.852, 9.189], [2.619, 8.9, 7.801], [6.53, 4.688, 8.507], [9.4, 2.417, 12.28], [5.753, 2.851, 11.882], [3.077, 2.262, 8.634], [6.088, 8.315, 7.453], [6.265, 6.781, 6.963], [9.528, 5.747, 10.346], [1.582, 2.778, 12.006], [3.602, 1.123, 5.976], [3.63, 3.938, 14.54], [8.343, 5.433, 6.663], [1.749, 6.509, 8.164], [7.06, 6.148, 13.633], [1.855, 8.238, 12.674], [5.746, 3.326, 8.884], [9.264, 0.912, 9.378], [5.016, 7.673, 10.243], [5.972, 8.356, 9.086], [3.092, 10.142, 5.473], [4.138, 3.494, 8.734], [9.411, 9.671, 20.585], [0.328, 7.939, 22.503], [0.377, 9.69, 24.458], [6.462, 0.87, 18.849], [1.742, 9.688, 22.983], [4.006, 7.765, 18.769], [4.214, 2.702, 20.627], [6.991, 2.682, 23.002], [0.148, 8.008, 20.306], [5.58, 0.937, 22.513], [8.005, 2.814, 19.189], [6.75, 2.676, 20.829], [9.583, 4.433, 24.094], [9.435, 8.161, 18.503], [8.435, 9.686, 24.524], [0.046, 4.512, 20.405], [4.052, 4.331, 18.648], [8.103, 4.432, 22.715], [7.672, 2.503, 17.135], [6.991, 6.183, 23.001], [3.178, 9.687, 24.518], [8.437, 6.186, 24.523], [1.742, 2.688, 22.981], [6.74, 0.736, 15.053], [5.354, 7.863, 20.386], [6.75, 6.144, 20.824], [1.38, 4.491, 18.846], [6.994, 9.684, 22.997], [3.663, 0.919, 18.948], [6.706, 9.728, 20.846], [5.621, 2.682, 24.474], [5.576, 4.431, 22.515], [1.741, 6.189, 22.983], [2.857, 7.939, 22.699], [1.521, 2.754, 20.878], [8.106, 7.934, 22.71], [9.581, 7.935, 24.093], [5.387, 4.396, 20.396], [4.202, 6.072, 20.589], [5.577, 7.928, 22.515], [8.436, 2.682, 24.527], [9.583, 0.935, 24.092], [5.622, 6.18, 24.474], [2.907, 9.523, 18.724], [0.326, 4.437, 22.502], [5.177, 0.858, 20.433], [2.041, 7.981, 15.825], [9.456, 6.338, 20.438], [0.378, 2.688, 24.459], [2.719, 2.701, 19.163], [9.159, 4.448, 18.892], [4.324, 4.436, 24.096], [5.621, 9.684, 24.464], [2.824, 6.114, 19.082], [1.472, 9.733, 20.642], [2.86, 0.936, 22.697], [2.39, 3.016, 16.974], [4.325, 7.935, 24.096], [1.508, 6.196, 20.803], [7.638, 10.047, 17.044], [0.051, 0.937, 20.442], [2.856, 4.44, 22.7], [0.377, 6.186, 24.46], [7.947, 9.643, 19.1], [0.331, 0.942, 22.502], [4.326, 0.935, 24.094], [4.191, 9.567, 20.467], [9.473, 2.697, 20.658], [8.108, 0.934, 22.707], [7.948, 6.161, 18.953], [3.179, 2.687, 24.51], [3.179, 6.189, 24.515], [9.144, 0.952, 18.783], [7.148, 8.441, 14.848], [8.518, 10.471, 13.147], [2.786, 5.516, 16.878], [9.67, 0.706, 15.493], [10.278, 3.087, 16.894], [0.111, 6.138, 16.978], [3.783, 9.152, 14.086], [6.807, 7.942, 18.993], [0.862, 4.562, 14.745], [4.176, 2.474, 12.178], [6.441, 1.235, 16.834], [8.249, 9.976, 15.04], [10.492, 1.123, 17.187], [0.389, 8.053, 16.861], [9.663, 8.604, 15.627], [4.905, 2.352, 16.749], [5.625, 5.011, 15.97], [0.982, 9.849, 17.496], [1.113, 1.483, 18.807], [6.708, 4.47, 18.891], [0.982, 4.461, 16.691], [7.622, 6.482, 16.888], [1.506, 7.746, 18.723], [4.098, 4.08, 16.445], [2.197, 4.437, 13.379], [6.518, 6.731, 15.444]]}, "structure_after_r2SCAN": {"cell_angstrom": [10.5, 10.5, 30.0], "elements": "O Si Si O O Si Si O O Si O O O O O O Si Si O O O O O Si O O O O O Si O O Si Si Si O O O O O Si O Si O O Si O Si O O O O O O Si Si Si O Si O Si O O O O O Si Si Si O O O O O O O Hf O O Hf Hf O Hf O Hf O O Hf O O O Hf O O Hf O Hf O O Hf O O O O Hf O O O Hf Hf O O O Hf O Hf O Hf O O O Hf O Hf O Hf O O O Hf O O Hf O O Hf O Hf O O O Hf O O O O O O O O O O O O O Ta Ta Sn Ta O O O O O O Ta O O Ta Sn Ta", "tags": "011101101001001000001100111100000101100011010011010001100011010011011000122121121211212112122221111211222212211222212111211221121211122122112122111111111111111111111111111", "positions_angstrom": [[3.617, 1.126, 7.607], [0.064, 2.834, 11.101], [8.262, 1.345, 12.092], [8.157, 0.926, 10.513], [2.63, 7.328, 5.78], [6.854, 5.753, 11.984], [2.885, 1.676, 11.605], [6.095, 4.151, 6.017], [2.325, 5.822, 11.684], [1.507, 3.139, 6.403], [9.418, 0.23, 6.234], [1.771, 8.068, 10.166], [2.141, 4.634, 6.164], [0.182, 6.115, 6.226], [6.055, 2.709, 10.298], [10.441, 2.784, 6.07], [6.279, 2.517, 6.207], [1.749, 6.162, 6.556], [7.219, 9.412, 7.085], [8.988, 1.961, 8.157], [2.675, 0.235, 12.226], [10.373, 4.278, 10.386], [2.459, 2.173, 5.506], [8.832, 9.543, 7.186], [5.904, 4.448, 12.166], [4.188, 8.736, 11.197], [10.387, 6.743, 11.309], [4.02, 9.918, 16.544], [9.32, 8.074, 6.79], [2.61, 7.685, 8.876], [4.846, 8.746, 6.547], [6.202, 2.205, 7.806], [6.778, 5.261, 7.007], [1.428, 7.193, 11.491], [9.443, 6.507, 7.162], [0.119, 1.551, 10.1], [6.844, 1.976, 12.554], [1.699, 2.822, 7.998], [9.465, 6.393, 8.793], [7.808, 2.2, 5.755], [3.847, 8.752, 15.447], [5.882, 6.794, 11.21], [3.26, 8.761, 6.323], [5.044, 7.654, 15.572], [5.09, 1.649, 5.49], [9.194, 1.832, 6.532], [2.896, 1.525, 10.028], [3.228, 9.207, 12.476], [9.324, 9.931, 8.685], [8.121, 5.498, 10.987], [3.969, 6.852, 9.189], [2.619, 8.9, 7.801], [6.53, 4.688, 8.507], [9.406, 2.544, 12.173], [5.749, 2.897, 11.859], [3.077, 2.262, 8.634], [6.088, 8.315, 7.453], [6.265, 6.781, 6.963], [9.566, 5.738, 10.314], [1.616, 2.815, 11.912], [3.602, 1.123, 5.976], [3.874, 4.185, 14.23], [8.343, 5.433, 6.663], [1.749, 6.509, 8.164], [7.269, 6.179, 13.456], [1.915, 8.232, 12.63], [5.746, 3.326, 8.884], [9.276, 0.917, 9.364], [5.016, 7.685, 10.22], [5.972, 8.356, 9.086], [3.092, 10.142, 5.473], [4.138, 3.494, 8.734], [9.71, 9.918, 20.241], [0.659, 8.192, 22.131], [0.707, 9.944, 24.086], [6.734, 1.082, 18.51], [2.073, 9.942, 22.611], [4.251, 8.015, 18.442], [4.504, 2.954, 20.269], [7.322, 2.935, 22.629], [0.435, 8.246, 19.976], [5.911, 1.19, 22.141], [8.294, 3.074, 18.778], [7.057, 2.921, 20.438], [9.914, 4.686, 23.721], [9.7, 8.378, 18.178], [8.766, 9.939, 24.151], [0.33, 4.746, 20.061], [4.325, 4.562, 18.285], [8.433, 4.685, 22.342], [7.866, 2.694, 16.751], [7.322, 6.436, 22.629], [3.509, 9.94, 24.145], [8.768, 6.439, 24.151], [2.073, 2.941, 22.608], [6.907, 0.812, 14.791], [5.629, 8.102, 20.033], [7.051, 6.39, 20.463], [1.651, 4.714, 18.506], [7.325, 9.937, 22.625], [3.949, 1.155, 18.621], [7.002, 9.98, 20.492], [5.952, 2.935, 24.102], [5.906, 4.685, 22.143], [2.072, 6.442, 22.611], [3.188, 8.192, 22.327], [1.814, 2.99, 20.51], [8.436, 8.187, 22.338], [9.912, 8.188, 23.721], [5.687, 4.629, 20.034], [4.503, 6.301, 20.217], [5.908, 8.181, 22.142], [8.767, 2.935, 24.154], [9.914, 1.189, 23.72], [5.953, 6.434, 24.102], [3.16, 9.776, 18.437], [0.656, 4.69, 22.129], [5.464, 1.108, 20.094], [2.319, 8.157, 15.606], [9.76, 6.579, 20.119], [0.709, 2.941, 24.086], [2.998, 2.922, 18.812], [9.448, 4.712, 18.545], [4.655, 4.689, 23.723], [5.951, 9.938, 24.092], [3.099, 6.353, 18.736], [1.777, 9.98, 20.265], [3.19, 1.19, 22.325], [2.614, 3.23, 16.624], [4.655, 8.188, 23.723], [1.818, 6.432, 20.442], [7.884, 10.222, 16.745], [0.332, 1.182, 20.082], [3.186, 4.694, 22.327], [0.708, 6.439, 24.087], [8.221, 9.879, 18.78], [0.661, 1.195, 22.129], [4.656, 1.188, 23.722], [4.485, 9.811, 20.137], [9.761, 2.933, 20.264], [8.439, 1.188, 22.334], [8.243, 6.412, 18.653], [3.51, 2.94, 24.138], [3.51, 6.442, 24.142], [9.412, 1.176, 18.415], [7.399, 8.55, 14.515], [8.67, 10.559, 12.928], [3.006, 5.721, 16.52], [9.894, 0.885, 15.161], [10.487, 3.27, 16.601], [0.352, 6.342, 16.686], [3.992, 9.244, 13.873], [7.073, 8.184, 18.646], [1.01, 4.742, 14.462], [4.185, 2.463, 12.142], [6.619, 1.422, 16.52], [8.473, 10.086, 14.817], [10.755, 1.313, 16.83], [0.64, 8.247, 16.571], [9.923, 8.765, 15.304], [5.105, 2.552, 16.417], [5.897, 5.162, 15.672], [1.232, 10.062, 17.153], [1.397, 1.694, 18.445], [6.995, 4.722, 18.521], [1.19, 4.657, 16.413], [7.924, 6.67, 16.599], [1.764, 7.97, 18.395], [4.336, 4.304, 16.145], [2.36, 4.538, 13.14], [6.764, 6.89, 15.211]]}, "run_times": ["melt and quench of 2 cells with the learned potential PET-MAD, 64 runs (171 atoms): 2,475 to 5,397 s each on 4 vCPUs (AMD EPYC, Intel Xeon).", "r²SCAN relaxation, 128 runs (171 atoms): 139 to 2,448 s each on 16 vCPUs (AMD EPYC, Intel Xeon).", "HSE06 single point, 4 runs (171 atoms): 484 to 1,053 s each on 16 vCPUs (AMD EPYC, Intel Xeon)."]}